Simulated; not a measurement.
{"formula": "SrLaCuSeS2", "space_group": "Cmcm", "property": "spin–orbit splittings at the band edges", "method": {"name": "r²SCAN with spin–orbit coupling", "program": "dft", "known_error": "In our tests on 11 semiconductors with no atom heavier than tellurium, r²SCAN's split-off energies were typically 5% under the measured ones (in Carrier and Wei, arXiv:cond-mat/0403409), while its gaps are usually too narrow, and its spin splittings have had only one test against measurement (Sakano et al., arXiv:1205.3005)."}, "notes": ["The bands, and so the gap, were made self-consistent with spin–orbit coupling, with no atom moved.", "The crystal has an inversion, which with time reversal keeps every level twofold, so no band's spins are split.", "Coordinates of k are in the reciprocal axes of the conventional cell.", "The remaining notes are on the crystal's structure and ground state.", "r²SCAN+rVV10 puts Cu's and Ag's filled d levels too high, so such a compound's gap is typically 0.6 to 1.1 eV too narrow, and can close."], "structure": {"cell": {"a": 4.081, "b": 13.135, "c": 11.086}, "sites": [["Sr", "4c", 0, 0.2392, 0.25], ["La", "4a", 0, 0, 0], ["Cu", "4c", 0, 0.5286, 0.25], ["Se", "4c", 0, 0.9163, 0.25], ["S", "8f", 0, 0.3635, 0.5847]], "relaxed_in": "r²SCAN+rVV10", "starting_structure": "a calculated one from the Open Quantum Materials Database"}, "values": {"r²SCAN_gap_without_the_coupling_eV": 1.66, "r²SCAN_gap_with_the_coupling_eV": 1.64, "valence_top_at": "Γ", "conduction_bottom_at": "zone-boundary point k = (0, 1, 0)", "valence_split_off_energy_eV": 0.055, "valence_spin_splitting_meV": 0, "valence_spin_splitting_coefficient_α_eV_Å": 0, "conduction_spin_splitting_meV": 0, "conduction_spin_splitting_coefficient_α_eV_Å": 0}, "ground_state": {"method": "r²SCAN+rVV10", "program": "dft", "energy_above_hull_meV_per_atom": 46, "magnetic_order": "none"}, "notes_on_the_results": {"notes": ["Without the coupling, the valence edge at Γ has three levels within 68 meV. With it, the second pair of levels there lies 47 meV lower than the first, and the third 95 meV lower. That fits one threefold level which the crystal field has split, with a split-off energy of 55 meV, though the levels' orbitals weren't examined.", "Without the coupling, the conduction edge isn't a threefold level that lies clear of the other bands, so it gets no split-off energy."]}, "run_times": {"this_property": ["r²SCAN single point, 2 runs (12 atoms): 15 s (40 k-points) and 19 s (162 k-points) on 4 vCPUs (AMD EPYC).", "r²SCAN single point with band energies, 2 runs (12 atoms, 40 k-points): 12 s (bands at 8 k-points) and 29 s (bands at 51 k-points) on 4 vCPUs (AMD EPYC).", "r²SCAN+SOC single point with band energies (12 atoms, 40 k-points, with a search for the band edges over many further k-points): 21 s on 16 vCPUs (AMD EPYC).", "Together these used 11 vCPU-minutes."]}}